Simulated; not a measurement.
{"material": "amorphous Si₇₉B₁₁Al₁₀ oxynitride with 17% N", "family": "silicate glasses and oxynitrides", "design": {"base": "Si", "second": "B", "second_percent": 11, "third": "Al", "third_percent": 10, "fourth": null, "fourth_percent": 0, "nitrogen": 17}, "nominal_atomic_percent": {"Al": 3.64, "B": 4.01, "N": 10.81, "O": 52.78, "Si": 28.76}, "method": "One cell of this glass, which learned potentials quenched from the melt and DFT then relaxed. One cell's values scatter about the glass's. Springs kept the hot anions from pairing. So fast a quench leaves more disorder than a real glass has, and the composition may really crystallise or unmix. VASP then calculated the cells in r²SCAN+rVV10 at one k-point, without spin. A cell counts as relaxed if no force is over 0.15 eV/Å. A learned potential proposes how the ions follow a strain or a field, and directions in which it slides are pinned. That can leave one cell's modulus a fifth too high. The moduli are Voigt's averages, an upper bound. Neighbours are counted within 1.32 times the cation's usual distance to its three nearest anions, and their means are over the cations. The mean bond length averages each kind of bond's median. The formation energy is from the elements' crystals and molecules, whose runs had their own cutoff and k-meshes, with no correction. The electrons' responses are plain r²SCAN's. The spectrum is of independent electrons on a finer mesh, with the empty bands raised by HSE06's shift. Tauc's line is fitted where α is 30,000 to 200,000 per cm, and no gap is given where it ends well below the cells' lowest transitions. The index is at 633 nm, from ε∞ in a finite field, with that spectrum's dispersion.", "check_against_measurements": {"summary": "Against measurements on dense films and bulk glasses of oxides and oxynitrides, this method's mean error, and its root-mean-square error in a change, were: density 1% low and 5% (45 cases); Young's modulus 18% low and 21% (29 cases); index 1% high and 3% (34 cases); dielectric constant κ 3% low and 37% (76 cases); Tauc gap 13% low and 23% (31 cases, and 1 with no value). Over amorphous materials of all sorts, they were 1% high and 2% for 50 bond lengths, and 1% high and 13% for 53 coordination numbers. No formation energy or thermal conductivity was compared.", "properties": {"density": {"bar": "met", "least_change_taken_as_resolved": "12%"}, "Young's modulus": {"bar": "missed, with an error in a change of 21% (23% among films), against a bar of 11% and 64% for predicting no change", "least_change_taken_as_resolved": "26%"}, "refractive index": {"bar": "missed, with an error in a change of 4.1% among films, against a bar of 3.5% and 19% for predicting no change", "least_change_taken_as_resolved": "7%"}, "dielectric constant κ": {"bar": "missed, with an error in a change of 37% (45% among films), against a bar of 15% and 90% for predicting no change", "least_change_taken_as_resolved": "57%"}, "Tauc gap": {"bar": "missed, with an error in a change of 23%, against a bar of 9% and 39% for predicting no change", "least_change_taken_as_resolved": "26%"}, "mean bond length": {"bar": "missed, with an error in a change of 2.7% among films, against a bar of 2% and 22% for predicting no change", "least_change_taken_as_resolved": "4%"}, "mean coordination number": {"bar": "missed, with an error in a change of 13% (15% among films), against a bar of 10% and 69% for predicting no change", "least_change_taken_as_resolved": "17%"}}}, "caution": "Some of these results are doubtful; see the notes after them.", "atoms_in_the_cell": {"Al": 3, "B": 4, "N": 11, "O": 52, "Si": 29}, "density_g_per_cm3": 2.359, "youngs_modulus_gpa": 68.531, "mean_coordination": 3.806, "mean_bond_length_angstrom": 1.63, "formation_energy_ev_per_atom": -2.495, "static_dielectric_constant": 5.027, "refractive_index": 1.568, "tauc_gap_ev": 5.44, "bulk_modulus_gpa": 40.964, "shear_modulus_gpa": 28.059, "electronic_dielectric_constant": 2.42, "hse06_gap_between_levels_at_gamma_ev": 3.945, "failures": [], "structure_from_the_learned_potential": {"cubic_cell_side_angstrom": 11.072, "positions_angstrom": {"Al": [[2.753, 2.402, 6.991], [9.584, 10.835, 7.396], [0.266, 10.56, 1.319]], "B": [[5.693, 1.47, 8.837], [7.405, 3.141, 8.404], [10.855, 7.189, 10.439], [5.631, 10.11, 4.795]], "N": [[3.644, 10.317, 10.624], [7.017, 9.842, 5.148], [10.33, 8.226, 9.855], [4.498, 6.561, 3.598], [6.408, 0.769, 9.865], [9.092, 9.107, 6.792], [4.211, 8.601, 2.061], [2.888, 7.985, 10.74], [7.189, 10.387, 2.402], [7.714, 9.544, 10.676], [6.182, 2.583, 0.981]], "O": [[2.46, 9.462, 8.354], [8.849, 7.255, 0.704], [11.01, 0.877, 2.257], [3.486, 1.945, 5.522], [9.646, 1.316, 6.664], [9.11, 0.299, 4.066], [6.807, 10.019, 7.918], [4.112, 1.959, 2.874], [4.757, 8.541, 8.697], [2.634, 0.008, 3.874], [10.645, 2.057, 9.515], [10.199, 3.897, 6.398], [9.712, 3.607, 0.462], [8.031, 2.867, 9.722], [4.54, 6.108, 7.764], [6.61, 7.688, 6.953], [8.972, 8.716, 3.591], [1.523, 10.2, 6.009], [0.266, 9.629, 3.782], [2.908, 5.456, 9.82], [9.667, 9.735, 1.092], [7.209, 5.204, 0.292], [9.481, 6.343, 7.231], [4.706, 9.117, 4.84], [1.762, 9.705, 1.593], [9.332, 2.756, 2.935], [6.69, 7.066, 2.01], [0.427, 10.937, 10.729], [6.311, 2.426, 8.054], [4.731, 6.172, 0.558], [2.051, 1.229, 9.284], [5.242, 0.316, 4.512], [5.221, 4.439, 9.676], [3.359, 3.744, 7.829], [0.065, 7.296, 2.535], [0.447, 8.155, 7.338], [1.066, 2.261, 7.0], [0.145, 4.658, 2.259], [0.221, 10.77, 8.12], [4.349, 1.262, 8.711], [8.393, 0.985, 0.532], [10.0, 4.516, 9.034], [2.384, 8.379, 4.272], [10.555, 7.372, 5.106], [8.86, 0.102, 8.912], [2.275, 5.989, 1.421], [3.631, 1.8, 0.284], [6.396, 6.76, 9.476], [8.7, 5.22, 2.366], [0.01, 2.03, 4.628], [7.906, 4.124, 7.644], [0.238, 6.205, 0.069]], "Si": [[5.088, 7.087, 2.158], [3.074, 6.375, 0.062], [8.072, 10.513, 1.063], [9.732, 4.006, 2.046], [3.961, 4.897, 8.685], [9.133, 8.633, 10.967], [5.941, 5.617, 10.511], [10.124, 1.412, 3.465], [10.763, 2.355, 6.179], [8.072, 10.111, 3.779], [7.88, 6.204, 1.406], [5.598, 7.289, 8.137], [10.489, 8.223, 3.738], [7.385, 9.12, 6.644], [9.437, 4.762, 7.512], [3.829, 1.052, 4.247], [0.503, 0.737, 9.454], [7.167, 1.824, 10.978], [1.185, 9.568, 7.438], [9.716, 3.255, 9.993], [10.099, 7.74, 6.63], [4.741, 2.048, 1.426], [3.124, 9.237, 0.911], [3.43, 0.822, 10.057], [3.468, 9.017, 9.513], [3.918, 8.114, 3.81], [0.673, 6.068, 1.693], [7.449, 10.556, 9.319], [1.742, 9.851, 4.434]]}}, "structure_relaxed_by_dft": {"cubic_cell_side_angstrom": 11.064, "positions_angstrom": {"Al": [[2.758, 2.365, 7.023], [9.564, 10.839, 7.395], [0.264, 10.55, 1.312]], "B": [[5.684, 1.466, 8.809], [7.394, 3.151, 8.392], [10.851, 7.167, 10.426], [5.618, 10.101, 4.799]], "N": [[3.652, 10.319, 10.615], [7.006, 9.823, 5.138], [10.33, 8.213, 9.855], [4.518, 6.563, 3.62], [6.395, 0.776, 9.849], [9.091, 9.11, 6.788], [4.208, 8.585, 2.062], [2.9, 7.984, 10.724], [7.169, 10.369, 2.397], [7.706, 9.534, 10.672], [6.186, 2.619, 0.977]], "O": [[2.465, 9.491, 8.343], [8.848, 7.252, 0.702], [11.001, 0.872, 2.254], [3.47, 1.914, 5.541], [9.624, 1.331, 6.675], [9.106, 0.285, 4.067], [6.809, 10.037, 7.896], [4.102, 1.948, 2.865], [4.751, 8.542, 8.67], [2.635, 0.003, 3.858], [10.63, 2.064, 9.506], [10.212, 3.899, 6.402], [9.701, 3.601, 0.47], [8.019, 2.875, 9.717], [4.541, 6.095, 7.767], [6.62, 7.679, 6.961], [8.957, 8.703, 3.58], [1.509, 10.196, 5.995], [0.261, 9.625, 3.767], [2.911, 5.44, 9.827], [9.663, 9.731, 1.087], [7.225, 5.196, 0.285], [9.479, 6.349, 7.223], [4.68, 9.114, 4.866], [1.76, 9.694, 1.579], [9.328, 2.752, 2.948], [6.689, 7.053, 2.003], [0.424, 10.931, 10.718], [6.301, 2.434, 8.04], [4.736, 6.163, 0.567], [2.046, 1.235, 9.277], [5.234, 0.311, 4.504], [5.23, 4.427, 9.672], [3.344, 3.728, 7.84], [0.058, 7.29, 2.522], [0.452, 8.154, 7.34], [1.066, 2.229, 7.012], [0.162, 4.642, 2.255], [0.213, 10.768, 8.113], [4.335, 1.25, 8.676], [8.374, 0.982, 0.532], [9.989, 4.527, 9.035], [2.374, 8.368, 4.261], [10.555, 7.373, 5.1], [8.856, 0.094, 8.919], [2.285, 5.995, 1.423], [3.644, 1.821, 0.266], [6.384, 6.762, 9.481], [8.71, 5.223, 2.369], [0.011, 2.01, 4.635], [7.903, 4.137, 7.64], [0.235, 6.18, 0.072]], "Si": [[5.091, 7.074, 2.171], [3.082, 6.379, 0.062], [8.064, 10.503, 1.067], [9.734, 3.998, 2.055], [3.962, 4.88, 8.685], [9.131, 8.628, 10.946], [5.945, 5.606, 10.512], [10.117, 1.403, 3.468], [10.761, 2.351, 6.186], [8.055, 10.101, 3.768], [7.885, 6.198, 1.405], [5.595, 7.282, 8.134], [10.476, 8.218, 3.726], [7.381, 9.114, 6.635], [9.435, 4.768, 7.505], [3.824, 1.054, 4.246], [0.495, 0.743, 9.443], [7.153, 1.831, 10.969], [1.184, 9.574, 7.432], [9.702, 3.262, 9.99], [10.098, 7.743, 6.625], [4.744, 2.079, 1.421], [3.134, 9.237, 0.91], [3.431, 0.828, 10.044], [3.471, 9.024, 9.5], [3.916, 8.1, 3.825], [0.68, 6.058, 1.693], [7.435, 10.551, 9.32], [1.738, 9.846, 4.42]]}}, "notes_on_the_results": {"known_limit": "Over the 6 cells of amorphous Si₇₉B₁₁Al₁₀ oxynitride with 17% N, 2 of the 24 B atoms have only two neighbours. The learned potential's fast quench often leaves such atoms, so boron's coordination here, and the properties that depend on it, needn't be a real glass's."}, "run_times": ["melt and quench on the learned potential PET-MAD-S 1.6 (with VASP's single points, to correct its pressure), 6 runs (96 to 104 atoms): 3,167 to 3,645 s each on 4 vCPUs (Intel Xeon).", "r²SCAN+rVV10 relaxation in VASP, 6 runs (96 to 104 atoms): 293 to 505 s each on 16 vCPUs (AMD EPYC).", "r²SCAN response to a field in VASP, 4 runs (96 to 99 atoms): 1,076 to 1,813 s each on 16 vCPUs (AMD EPYC).", "r²SCAN response to a field in VASP (again, by damped steps, as the Born charges had missed their sum rule), 4 runs (96 to 99 atoms): 1,538 to 3,022 s each on 16 vCPUs (AMD EPYC).", "r²SCAN+rVV10 force constants in VASP, 4 runs (96 to 99 atoms): 400 to 775 s each on 16 vCPUs (AMD EPYC).", "r²SCAN+rVV10 elastic constants in VASP, 6 runs (96 to 104 atoms): 730 to 1,200 s each on 16 vCPUs (AMD EPYC, Intel Xeon).", "HSE06 levels in VASP, 4 runs (96 to 99 atoms): 84 to 132 s each on 16 vCPUs (AMD EPYC, Intel Xeon).", "r²SCAN optical spectrum in VASP, 4 runs (96 to 99 atoms): 399 to 890 s each on 16 vCPUs (AMD EPYC)."]}